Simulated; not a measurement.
{"formula": "LuFe6Ga6", "space_group": "Immm", "property": "relaxed structure and formation energy", "method": {"name": "r²SCAN", "program": "dft", "known_error": "On magnetic metals in our tests, it missed measured formation enthalpies by 0.08 eV per atom and volumes by 2% on average. Its competing phases and elements may have used one too. Put on one zero, their energies agreed within 0.13 meV per atom in nine of ten, but about one magnetic run in fifty ended in another state."}, "notes": ["A learned potential took the relaxation's first steps, and DFT finished it. No distortion of lower symmetry was looked for, except any that an order of spins or orbitals brings, so the crystal may be unstable against one.", "The hull is built from a list of measured and predicted phases of these elements, in the same method. Most of those were relaxed by a learned potential and then loosely by DFT, which in a few left the potential's cell as it was.", "In our tests the cohesive energies of 22 transition metals missed by 0.4 eV per atom on average, and a compound carries its elements' errors in proportion.", "The states at the Fermi level are averaged over about 0.1 eV.", "A label such as Fe1 counts that element's sites, in the structure's order.", "Our list of phases has no other structure of this formula, so none was compared.", "r²SCAN puts the magnetic metals Cr, Fe and Co too low in energy beside many of their compounds, so one that has been made can seem unstable, most of all where that element is among its competing phases. In our tests, the formation energies of CoSb, Co₂P, Zr₂Co, HfCo₂, FeGe, FeSi and Cr₃Si lay about 0.1 to 0.2 eV per atom above measured ones, but those of Pt's alloys with Cr or Fe (CrPt₃, FePt, FePt₃ and Fe₃Pt) lay about as far below.", "r²SCAN can give a metal moments that are too large, or that the real one lacks, and can choose the wrong order."], "values": {"formation_energy_eV_per_atom": -0.274, "energy_above_hull_meV_per_atom": 0, "cohesive_energy_eV_per_atom": 4.07, "band_gap_eV": 0.0, "states_at_fermi_level_per_eV_per_atom": 0.39, "unenhanced_sommerfeld_coefficient_mJ_per_K2_per_mol_of_atoms": 0.93, "density_g_per_cm3": 8.46, "volume_Å3_per_atom": 14.01, "magnetic_order": "ferromagnetic", "kind_of_order_is_decided_in_this_method": true, "net_moment_μB_per_formula_unit": 13.02, "dimensions_of_bonding": 3, "is_polar": false, "nearest_neighbours_Å": {"Fe–Fe": 2.49, "Fe–Ga": 2.53, "Lu–Ga": 2.82}, "neighbours": {"Lu": "8 Ga (2 at 2.82, 4 at 2.95 and 2 at 2.96 Å) and 12 Fe (4 at 3.23 and 8 at 3.27 Å)", "Fe1": "4 Fe at 2.49 Å, 6 Ga (2 at 2.57, 2 at 2.59 and 2 at 2.61 Å) and 2 Lu at 3.23 Å [distorted icosahedron]", "Fe2": "4 Fe (2 at 2.49 and 2 at 2.50 Å), 6 Ga (2 at 2.53, 2 at 2.58 and 2 at 2.59 Å) and 2 Lu at 3.27 Å [icosahedron]", "Ga1": "6 Fe (4 at 2.58 and 2 at 2.61 Å), 1 Lu at 2.82 Å and 7 Ga (1 at 2.85, 2 at 3.07 and 4 at 3.17 Å)", "Ga2": "6 Fe (2 at 2.57 and 4 at 2.59 Å), 7 Ga (1 at 2.68, 2 at 2.85 and 4 at 3.17 Å) and 1 Lu at 2.96 Å", "Ga3": "6 Fe (4 at 2.53 and 2 at 2.59 Å), 5 Ga (2 at 2.85, 2 at 3.07 and 1 at 3.16 Å) and 2 Lu at 2.95 Å"}, "lowest_mixture_of_other_formulas": [{"formula": "LuFe5Ga7", "space_group": "Imm2", "share_of_atoms": 0.6, "formation_energy_eV_per_atom": -0.259, "structure_is_by_analogy": true}, {"formula": "Fe3Ga", "space_group": "Pm-3m", "share_of_atoms": 0.308, "formation_energy_eV_per_atom": -0.126, "structure_is_from": "the Materials Project"}, {"formula": "LuGa2", "space_group": "P6/mmm", "share_of_atoms": 0.092, "formation_energy_eV_per_atom": -0.636, "structure_is_by_analogy": true}], "energy_above_that_mixture_meV_per_atom": -21}, "structure": {"cell": {"a": 4.993, "b": 8.493, "c": 8.592}, "sites": [["Lu", "2a", 0, 0, 0], ["Fe", "4h", 0, 0.2579, 0.5], ["Fe", "8k", 0.25, 0.25, 0.25], ["Ga", "4g", 0, 0.3322, 0], ["Ga", "4i", 0, 0, 0.3441], ["Ga", "4j", 0.5, 0, 0.1838]], "relaxed_in": "r²SCAN", "before_relaxation": {"source": "a calculated one from the Materials Project", "space_group": "Immm", "cell": {"a": 5.035, "b": 8.497, "c": 8.655}, "sites": [["Lu", "2a", 0, 0, 0], ["Fe", "4h", 0, 0.2568, 0.5], ["Fe", "8k", 0.25, 0.25, 0.25], ["Ga", "4g", 0, 0.3326, 0], ["Ga", "4i", 0, 0, 0.3426], ["Ga", "4j", 0.5, 0, 0.1779]]}}, "notes_on_the_results": {"notes": ["The formation energy is relative to hcp Lu (ferromagnetic in r²SCAN, unlike the real metal; the moments lower it by about 25 meV per atom), ferromagnetic bcc Fe and α-Ga.", "The relaxed crystal is itself among the listed phases, one from the Materials Project, and the Materials Project or the COD lists a sample in its space group."]}, "run_times": {"relaxation_and_ground_state": ["r²SCAN single point, 2 runs (13 atoms): 15 s (48 k-points, spin-polarised) and 15 s (256 k-points, light settings) on 4 vCPUs (AMD EPYC).", "r²SCAN single point, 16 runs (spin-polarised): from 11 s (13 atoms, 256 k-points, light settings) to 2.0 min (52 atoms, 144 k-points) on 16 vCPUs (AMD EPYC), summing to 9.4 min.", "r²SCAN relaxation, 6 runs (spin-polarised): from 22 s (13 atoms, 256 k-points, 5 steps) to 3.4 min (52 atoms, 64 k-points, 4 steps) on 16 vCPUs (AMD EPYC), summing to 8.0 min.", "r²SCAN single point with band energies (13 atoms, 576 k-points, bands at 228 k-points, spin-polarised): 33 s on 16 vCPUs (AMD EPYC).", "Together these used 4.8 vCPU-hours."]}}